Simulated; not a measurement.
{"formula": "LiMnAsO4", "space_group": "Pnma", "property": "infrared spectrum", "method": {"name": "r²SCAN+U (U = 1.7 eV on Mn), from the harmonic vibrations at Γ and the Born charges, with those charges from Berry phases, and with the electronic permittivity in HSE06", "program": "dft", "known_error": "In our tests of r²SCAN on 200 measured infrared and Raman lines of 41 crystals, half of the frequencies were within 1.6% and nine in ten within 7%, soft ones worst, but no intensity was compared with a measurement; none of those tests was on a magnet."}, "notes": ["In our tests HSE06's electronic permittivity was 5% below the measured one in MnO, and 7 to 25% below PBEsol+U's in four oxides.", "By symmetry, the optical modes are 11Ag + 7B1g + 11B2g + 7B3g, seen in Raman spectra alone; 13B1u + 9B2u + 13B3u, seen in infrared spectra alone; and 10Au, seen in neither.", "Only a few kinds of bond are examined in naming a mode's motion, so it may also stretch others.", "The lines are at their harmonic, transverse frequencies. Stability away from Γ wasn't calculated. Intensities are areas, averaged over directions and for a mole of the formula as it's written. A relative one has the largest as 100, and is null where symmetry forbids the line. Brackets give the direction of the field that is absorbed. Only the main shares of the kinetic energy are given.", "The remaining notes are on the crystal's structure and ground state.", "In our tests on oxides of divalent Mn or Ni, the gap in r²SCAN with a U was mostly too narrow, by up to 1.8 eV.", "r²SCAN+U can choose the wrong magnetic order, or give one to a crystal that really has none."], "structure": {"cell": {"a": 10.734, "b": 6.164, "c": 4.916}, "sites": [["Li", "4a", 0, 0, 0], ["Mn", "4c", 0.2229, 0.25, 0.484], ["As", "4c", 0.41, 0.25, 0.9249], ["O", "4c", 0.0538, 0.25, 0.7169], ["O", "4c", 0.407, 0.25, 0.2657], ["O", "8d", 0.1639, 0.5358, 0.2753]], "relaxed_in": "r²SCAN+U (U = 1.7 eV on Mn)", "starting_structure": "a calculated one from the Materials Project"}, "values": {"infrared_active_lines": 35, "strongest_line_cm-1": 758, "its_intensity_km_per_mol": 556, "total_intensity_km_per_mol": 3570, "highest_polar_longitudinal_frequency_cm-1": 901, "lines": [{"frequency_cm-1": 63, "symmetry": "Au", "relative_intensity": null, "raman_active": false, "kinetic_energy": "As 42%, O 30%, Mn 16%", "motion": "shifts AsO₄ groups"}, {"frequency_cm-1": 85, "symmetry": "Ag", "relative_intensity": null, "raman_active": true, "kinetic_energy": "Mn 42%, O 31%, As 28%"}, {"frequency_cm-1": 91, "symmetry": "B3g", "relative_intensity": null, "raman_active": true, "kinetic_energy": "O 48%, Mn 37%, As 15%"}, {"frequency_cm-1": 108, "symmetry": "B3u (∥ a)", "relative_intensity": 0, "raman_active": false, "kinetic_energy": "As 56%, O 35%", "motion": "shifts AsO₄ groups"}, {"frequency_cm-1": 113, "symmetry": "B1g", "relative_intensity": null, "raman_active": true, "kinetic_energy": "O 47%, As 32%, Mn 20%"}, {"frequency_cm-1": 116, "symmetry": "B3g", "relative_intensity": null, "raman_active": true, "kinetic_energy": "O 68%, As 17%", "motion": "turns AsO₄ groups"}, {"frequency_cm-1": 122, "symmetry": "B2g", "relative_intensity": null, "raman_active": true, "kinetic_energy": "Mn 45%, As 37%, O 18%"}, {"frequency_cm-1": 125, "symmetry": "Ag", "relative_intensity": null, "raman_active": true, "kinetic_energy": "As 42%, Mn 35%, O 23%", "motion": "shifts AsO₄ groups"}, {"frequency_cm-1": 128, "symmetry": "B2u (∥ b)", "relative_intensity": 0, "raman_active": false, "kinetic_energy": "Li 65%, O 31%"}, {"frequency_cm-1": 134, "symmetry": "B1g", "relative_intensity": null, "raman_active": true, "kinetic_energy": "O 72%, As 16%", "motion": "turns AsO₄ groups"}, {"frequency_cm-1": 135, "symmetry": "B2g", "relative_intensity": null, "raman_active": true, "kinetic_energy": "As 46%, O 37%, Mn 17%", "motion": "shifts AsO₄ groups"}, {"frequency_cm-1": 148, "symmetry": "Au", "relative_intensity": null, "raman_active": false, "kinetic_energy": "Li 58%, O 31%"}, {"frequency_cm-1": 152, "symmetry": "B1u (∥ c)", "relative_intensity": 1, "raman_active": false, "kinetic_energy": "As 46%, Mn 33%, O 19%", "motion": "shifts AsO₄ groups"}, {"frequency_cm-1": 160, "symmetry": "B3u (∥ a)", "relative_intensity": 3, "raman_active": false, "kinetic_energy": "Mn 86%"}, {"frequency_cm-1": 164, "symmetry": "B1u (∥ c)", "relative_intensity": 0, "raman_active": false, "kinetic_energy": "Mn 49%, O 30%"}, {"frequency_cm-1": 173, "symmetry": "B2u (∥ b)", "relative_intensity": 19, "raman_active": false, "kinetic_energy": "Mn 46%, O 42%"}, {"frequency_cm-1": 175, "symmetry": "Au", "relative_intensity": null, "raman_active": false, "kinetic_energy": "O 52%, Mn 27%, Li 16%"}, {"frequency_cm-1": 179, "symmetry": "Ag", "relative_intensity": null, "raman_active": true, "kinetic_energy": "Mn 51%, As 25%, O 24%"}, {"frequency_cm-1": 187, "symmetry": "B3u (∥ a)", "relative_intensity": 31, "raman_active": false, "kinetic_energy": "Li 59%, O 21%"}, {"frequency_cm-1": 193, "symmetry": "B2u (∥ b)", "relative_intensity": 4, "raman_active": false, "kinetic_energy": "Li 45%, O 44%"}, {"frequency_cm-1": 194, "symmetry": "Au", "relative_intensity": null, "raman_active": false, "kinetic_energy": "O 50%, Mn 32%, Li 18%"}, {"frequency_cm-1": 195, "symmetry": "B2g", "relative_intensity": null, "raman_active": true, "kinetic_energy": "Mn 42%, O 34%, As 25%"}, {"frequency_cm-1": 196, "symmetry": "B3g", "relative_intensity": null, "raman_active": true, "kinetic_energy": "Mn 38%, As 31%, O 31%"}, {"frequency_cm-1": 198, "symmetry": "B1u (∥ c)", "relative_intensity": 6, "raman_active": false, "kinetic_energy": "Mn 53%, As 28%, O 15%"}, {"frequency_cm-1": 201, "symmetry": "B1g", "relative_intensity": null, "raman_active": true, "kinetic_energy": "O 42%, Mn 41%, As 17%"}, {"frequency_cm-1": 207, "symmetry": "Au", "relative_intensity": null, "raman_active": false, "kinetic_energy": "Li 79%, O 21%"}, {"frequency_cm-1": 220, "symmetry": "B2u (∥ b)", "relative_intensity": 0, "raman_active": false, "kinetic_energy": "Li 70%, O 15%"}, {"frequency_cm-1": 221, "symmetry": "Ag", "relative_intensity": null, "raman_active": true, "kinetic_energy": "Mn 62%, As 25%", "motion": "stretches Mn–O"}, {"frequency_cm-1": 221, "symmetry": "B1u (∥ c)", "relative_intensity": 3, "raman_active": false, "kinetic_energy": "Li 53%, Mn 24%, O 17%"}, {"frequency_cm-1": 241, "symmetry": "Ag", "relative_intensity": null, "raman_active": true, "kinetic_energy": "O 92%", "motion": "turns AsO₄ groups"}, {"frequency_cm-1": 244, "symmetry": "B3u (∥ a)", "relative_intensity": 20, "raman_active": false, "kinetic_energy": "Mn 44%, O 40%", "motion": "stretches Mn–O"}, {"frequency_cm-1": 253, "symmetry": "B2g", "relative_intensity": null, "raman_active": true, "kinetic_energy": "Mn 71%, As 20%"}, {"frequency_cm-1": 253, "symmetry": "B1u (∥ c)", "relative_intensity": 18, "raman_active": false, "kinetic_energy": "Li 57%, O 38%"}, {"frequency_cm-1": 254, "symmetry": "B3g", "relative_intensity": null, "raman_active": true, "kinetic_energy": "O 94%"}, {"frequency_cm-1": 263, "symmetry": "B1g", "relative_intensity": null, "raman_active": true, "kinetic_energy": "O 85%"}, {"frequency_cm-1": 266, "symmetry": "B2g", "relative_intensity": null, "raman_active": true, "kinetic_energy": "O 86%", "motion": "turns AsO₄ groups"}, {"frequency_cm-1": 284, "symmetry": "B3u (∥ a)", "relative_intensity": 9, "raman_active": false, "kinetic_energy": "Li 53%, O 29%, Mn 17%"}, {"frequency_cm-1": 309, "symmetry": "Au", "relative_intensity": null, "raman_active": false, "kinetic_energy": "O 73%, Li 16%", "motion": "turns AsO₄ groups"}, {"frequency_cm-1": 311, "symmetry": "B2u (∥ b)", "relative_intensity": 13, "raman_active": false, "kinetic_energy": "O 83%", "motion": "turns AsO₄ groups"}, {"frequency_cm-1": 325, "symmetry": "B2u (∥ b)", "relative_intensity": 54, "raman_active": false, "kinetic_energy": "O 54%, Li 30%", "motion": "bends AsO₄ groups"}, {"frequency_cm-1": 325, "symmetry": "B3u (∥ a)", "relative_intensity": 9, "raman_active": false, "kinetic_energy": "Li 51%, O 47%"}, {"frequency_cm-1": 330, "symmetry": "Au", "relative_intensity": null, "raman_active": false, "kinetic_energy": "O 43%, Li 41%"}, {"frequency_cm-1": 335, "symmetry": "B1u (∥ c)", "relative_intensity": 68, "raman_active": false, "kinetic_energy": "Li 50%, O 43%"}, {"frequency_cm-1": 341, "symmetry": "B1g", "relative_intensity": null, "raman_active": true, "kinetic_energy": "O 91%", "motion": "bends AsO₄ groups"}, {"frequency_cm-1": 350, "symmetry": "B2g", "relative_intensity": null, "raman_active": true, "kinetic_energy": "O 96%", "motion": "bends AsO₄ groups"}, {"frequency_cm-1": 355, "symmetry": "Ag", "relative_intensity": null, "raman_active": true, "kinetic_energy": "O 95%", "motion": "bends AsO₄ groups"}, {"frequency_cm-1": 357, "symmetry": "Au", "relative_intensity": null, "raman_active": false, "kinetic_energy": "O 91%", "motion": "bends AsO₄ groups"}, {"frequency_cm-1": 366, "symmetry": "B3u (∥ a)", "relative_intensity": 34, "raman_active": false, "kinetic_energy": "O 60%, As 18%, Li 18%", "motion": "bends AsO₄ groups"}, {"frequency_cm-1": 369, "symmetry": "B3g", "relative_intensity": null, "raman_active": true, "kinetic_energy": "O 92%", "motion": "stretches Mn–O"}, {"frequency_cm-1": 375, "symmetry": "B2u (∥ b)", "relative_intensity": 18, "raman_active": false, "kinetic_energy": "O 77%, Li 15%", "motion": "bends AsO₄ groups"}, {"frequency_cm-1": 389, "symmetry": "B1u (∥ c)", "relative_intensity": 8, "raman_active": false, "kinetic_energy": "O 56%, Li 40%", "motion": "bends AsO₄ groups"}, {"frequency_cm-1": 397, "symmetry": "B3u (∥ a)", "relative_intensity": 0, "raman_active": false, "kinetic_energy": "O 49%, Li 45%"}, {"frequency_cm-1": 405, "symmetry": "B1u (∥ c)", "relative_intensity": 14, "raman_active": false, "kinetic_energy": "O 80%", "motion": "bends AsO₄ groups"}, {"frequency_cm-1": 409, "symmetry": "B2u (∥ b)", "relative_intensity": 8, "raman_active": false, "kinetic_energy": "Li 55%, O 39%"}, {"frequency_cm-1": 413, "symmetry": "Au", "relative_intensity": null, "raman_active": false, "kinetic_energy": "Li 58%, O 29%"}, {"frequency_cm-1": 420, "symmetry": "Ag", "relative_intensity": null, "raman_active": true, "kinetic_energy": "O 82%, As 17%", "motion": "bends AsO₄ groups"}, {"frequency_cm-1": 431, "symmetry": "B3g", "relative_intensity": null, "raman_active": true, "kinetic_energy": "O 85%", "motion": "bends AsO₄ groups"}, {"frequency_cm-1": 431, "symmetry": "B1u (∥ c)", "relative_intensity": 21, "raman_active": false, "kinetic_energy": "O 78%", "motion": "bends AsO₄ groups"}, {"frequency_cm-1": 438, "symmetry": "B1g", "relative_intensity": null, "raman_active": true, "kinetic_energy": "O 82%", "motion": "bends AsO₄ groups"}, {"frequency_cm-1": 448, "symmetry": "B3u (∥ a)", "relative_intensity": 2, "raman_active": false, "kinetic_energy": "O 78%", "motion": "bends AsO₄ groups"}, {"frequency_cm-1": 453, "symmetry": "B2g", "relative_intensity": null, "raman_active": true, "kinetic_energy": "O 77%", "motion": "bends AsO₄ groups"}, {"frequency_cm-1": 468, "symmetry": "Ag", "relative_intensity": null, "raman_active": true, "kinetic_energy": "O 80%, As 19%", "motion": "bends AsO₄ groups"}, {"frequency_cm-1": 493, "symmetry": "B2g", "relative_intensity": null, "raman_active": true, "kinetic_energy": "O 84%", "motion": "bends AsO₄ groups"}, {"frequency_cm-1": 498, "symmetry": "B1u (∥ c)", "relative_intensity": 5, "raman_active": false, "kinetic_energy": "Li 47%, O 36%, As 16%"}, {"frequency_cm-1": 505, "symmetry": "B3u (∥ a)", "relative_intensity": 8, "raman_active": false, "kinetic_energy": "O 47%, Li 33%, As 17%", "motion": "bends AsO₄ groups"}, {"frequency_cm-1": 758, "symmetry": "B2u (∥ b)", "relative_intensity": 100, "raman_active": false, "kinetic_energy": "O 82%, As 18%", "motion": "stretches As–O antisymmetrically"}, {"frequency_cm-1": 760, "symmetry": "B3g", "relative_intensity": null, "raman_active": true, "kinetic_energy": "O 81%, As 19%", "motion": "stretches As–O antisymmetrically"}, {"frequency_cm-1": 777, "symmetry": "Au", "relative_intensity": null, "raman_active": false, "kinetic_energy": "O 81%, As 19%", "motion": "stretches As–O antisymmetrically"}, {"frequency_cm-1": 780, "symmetry": "B1g", "relative_intensity": null, "raman_active": true, "kinetic_energy": "O 80%, As 20%", "motion": "stretches As–O antisymmetrically"}, {"frequency_cm-1": 787, "symmetry": "Ag", "relative_intensity": null, "raman_active": true, "kinetic_energy": "O 81%, As 19%", "motion": "stretches As–O antisymmetrically"}, {"frequency_cm-1": 794, "symmetry": "B2g", "relative_intensity": null, "raman_active": true, "kinetic_energy": "O 81%, As 19%", "motion": "stretches As–O antisymmetrically"}, {"frequency_cm-1": 803, "symmetry": "B3u (∥ a)", "relative_intensity": 18, "raman_active": false, "kinetic_energy": "O 95%", "motion": "stretches As–O"}, {"frequency_cm-1": 805, "symmetry": "B1u (∥ c)", "relative_intensity": 0, "raman_active": false, "kinetic_energy": "O 99%", "motion": "stretches As–O symmetrically"}, {"frequency_cm-1": 808, "symmetry": "Ag", "relative_intensity": null, "raman_active": true, "kinetic_energy": "O 100%", "motion": "stretches As–O symmetrically"}, {"frequency_cm-1": 810, "symmetry": "B2g", "relative_intensity": null, "raman_active": true, "kinetic_energy": "O 98%", "motion": "stretches As–O symmetrically"}, {"frequency_cm-1": 811, "symmetry": "B3u (∥ a)", "relative_intensity": 73, "raman_active": false, "kinetic_energy": "O 85%", "motion": "stretches As–O antisymmetrically"}, {"frequency_cm-1": 834, "symmetry": "B1u (∥ c)", "relative_intensity": 67, "raman_active": false, "kinetic_energy": "O 79%, As 21%", "motion": "stretches As–O antisymmetrically"}, {"frequency_cm-1": 836, "symmetry": "Ag", "relative_intensity": null, "raman_active": true, "kinetic_energy": "O 80%, As 20%", "motion": "stretches As–O antisymmetrically"}, {"frequency_cm-1": 846, "symmetry": "B2g", "relative_intensity": null, "raman_active": true, "kinetic_energy": "O 81%, As 19%", "motion": "stretches As–O antisymmetrically"}, {"frequency_cm-1": 849, "symmetry": "B3u (∥ a)", "relative_intensity": 2, "raman_active": false, "kinetic_energy": "O 78%, As 21%", "motion": "stretches As–O antisymmetrically"}, {"frequency_cm-1": 882, "symmetry": "B1u (∥ c)", "relative_intensity": 4, "raman_active": false, "kinetic_energy": "O 78%, As 20%", "motion": "stretches As–O antisymmetrically"}]}, "ground_state": {"method": "r²SCAN+U", "program": "dft", "energy_above_hull_meV_per_atom": 0, "magnetic_order": "antiferromagnetic"}, "notes_on_the_results": {"notes": ["The Born charges, as means over directions and each element's atoms, are 1.12 for Li, 2.44 for Mn, 3.25 for As and −1.70 for O. A line's dipole needn't follow from the mean Born charges, since their principal values run from 0.78 to 1.36 for Li and from −2.33 to −1.21 for O."]}, "run_times": {"this_property": ["r²SCAN+U finite-difference Γ-point phonons with their ground state (28 atoms, 48 k-points, spin-polarised): 18 min on 16 vCPUs (Intel Xeon).", "r²SCAN+U single point with Berry-phase polarisation, 26 runs (28 atoms, 90 k-points, spin-polarised): 25 to 85 s each on 16 vCPUs, summing to 24 min.", "HSE06 single point (28 atoms, 18 k-points, spin-polarised): 1.8 min on 16 vCPUs (Intel Xeon).", "HSE06 DFPT permittivity and Born charges with their ground state (28 atoms, 18 k-points, further k-points of its own for the field's response, spin-polarised): 13 min on 32 vCPUs (Intel Xeon).", "Together these used 19 vCPU-hours."]}}